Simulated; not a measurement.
{"formula": "Rh3PtSn", "space_group": "P-1", "property": "magnetic ground state among collinear orders", "method": {"name": "r²SCAN", "program": "dft", "known_error": "On metals with no moment on V to Ni or in an f shell in our tests, it told rightly whether a magnet has a net moment or is an antiferromagnet in 4 of 7, gave moments to 7 of 18 that have no magnetic order, and made weak magnets' moments several times too large. Its competing phases and elements may have used any of our builds. Put on one zero, their energies agreed within 0.13 meV per atom in nine of ten, but about one magnetic run in fifty ended in another state."}, "notes": ["The moments are spins alone, and a site's is that within a sphere whose radius is about 0.4 of its atom's shortest bond.", "A label such as Rh1 counts that element's sites, in the structure's order.", "The values with spin–orbit coupling rest on a further run, with no atom moved and the spins started along c. All the others leave it out.", "The polarisation is averaged over about 0.1 eV.", "The magnetic orders were compared without spin–orbit coupling, which is strong on Rh, and can change which is lowest.", "r²SCAN can give a metal moments that are too large, or that the real one lacks, and can choose the wrong order."], "caution": "Some of these results are doubtful; see the notes after them.", "structure": {"cell": {"a": 4.724, "b": 5.513, "c": 6.354, "alpha": 76.38, "beta": 74.41, "gamma": 75.93}, "sites": [["Rh", "1a", 0, 0, 0], ["Rh", "1c", 0, 0.5, 0], ["Rh", "2i", 0.2016, 0.2922, 0.601], ["Rh", "2i", 0.404, 0.1135, 0.1958], ["Pt", "2i", 0.1895, 0.8053, 0.6158], ["Sn", "2i", 0.3899, 0.6155, 0.2155]], "relaxed_in": "r²SCAN", "starting_structure": "a calculated one from the Alexandria database"}, "values": {"magnetic_order": "ferromagnetic", "kind_of_order_is_decided_in_this_method": true, "net_moment_μB_per_formula_unit": 0.71, "magnetisation_T": 0.11, "site_moments_μB": {"Rh1": 0.51, "Rh2": 0.12, "Rh3": 0.15, "Rh4": 0.12, "Pt": 0.13}, "spin_polarisation_at_fermi_level_percent": 0, "with_spin_orbit": {"sizes_of_spin_moments_μB": {"Rh": {"from": 0.08, "to": 0.4}}, "net_spin_moment_μB_per_formula_unit": 0.53}, "without_it_on_the_same_k_points": {"sizes_of_spin_moments_μB": {"Rh": {"from": 0.1, "to": 0.49}}, "net_spin_moment_μB_per_formula_unit": 0.64}, "list_of_orders": [{"order": "parallel spins", "energy_meV_per_magnetic_atom": 0}, {"order": "spins opposed in none of the Rh1–Rh1 pairs at 4.72 Å, all at 5.51 Å and all at 6.35 Å", "energy_meV_per_magnetic_atom": 3.8}, {"order": "spins opposed in none of the Rh1–Rh1 pairs at 4.72 Å, none at 5.51 Å and all at 6.35 Å", "energy_meV_per_magnetic_atom": 4.1}, {"order": "spins opposed in none of the Rh1–Rh1 pairs at 4.72 Å, all at 5.51 Å and none at 6.35 Å", "energy_meV_per_magnetic_atom": 4.6}, {"order": "spins opposed in all of the Rh1–Rh1 pairs at 4.72 Å, none at 5.51 Å and none at 6.35 Å", "energy_meV_per_magnetic_atom": 7.6}]}, "ground_state": {"method": "r²SCAN", "program": "dft", "energy_above_hull_meV_per_atom": 56}, "notes_on_the_results": {"notes": ["By their coarse meshes of k-points, the list's energies can be several meV off.", "This is the lowest state found from ten collinear starts. The list's distances and energies, per magnetic atom, are from rougher runs with fewer k-points, on the structure relaxed from parallel spins. With the two compared states relaxed and with the full k-points, the best other state lies 6.0 meV per magnetic atom higher. The list leaves out further states, from +7.7 up. The atoms that count as magnetic here are 1/6 of the Rh."]}}